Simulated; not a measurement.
{"formula": "Na2TbPuTe4", "space_group": "P2/m", "property": "refractive index and optical absorption", "method": {"name": "r²SCAN+rVV10 by independent particles, moved to HSE06's gap, without excitons, local fields, phonons or spin–orbit coupling", "program": "our DFT code", "known_error": "We have no test on magnets or with 4f electrons held in the core, and in our tests on 54 other crystals with direct gaps over 1.2 eV, it missed the refractive index measured below the gap by 3% on average."}, "notes": ["Spin–orbit coupling, which is left out, splits a partly filled f shell, and may change the gap and this spectrum markedly.", "The onsets share the error of HSE06's gap. We have no test on such magnets, and in our tests on four magnetic dioxides of actinides HSE06 missed the measured gap by 0.3 eV on average.", "The remaining notes are on the crystal's structure and ground state.", "Tb is calculated as trivalent, with its 4f electrons held in the core, so their moment and levels are left out. Its PAW file is pslibrary's, regenerated with an added f projector that was set by agreement with VASP.", "A partly filled 5f shell has several states in r²SCAN, and a calculation can end in one that is up to 0.1 eV per atom above the lowest, with another gap and another ranking of the magnetic orders.", "Spin–orbit coupling, which is left out, splits the 5f bands of plutonium, and may change the band gap markedly.", "With moments on an open 5f shell, the gap in r²SCAN+rVV10 was typically one to two thirds of HSE06's in our tests, both without spin–orbit coupling, which may narrow them.", "r²SCAN+rVV10 can choose the wrong magnetic order, or give one to a crystal that really has none."], "caution": "Some of these results are doubtful; see the notes after them.", "values": {"refractive_index_at_long_wavelengths": 2.58, "electronic_permittivity": 6.68, "refractive_index_at_589_nm": 2.82, "refractive_index_at_589_nm_by_polarisation": {"perpendicular to the ab plane": 2.65, "along b": 2.8, "along a": 3.01}, "birefringence_at_long_wavelengths": 0.221, "birefringence_at_589_nm": 0.355, "abbe_number": null, "onset_of_direct_absorption_at_1_per_μm_eV": 1.82, "onset_above_band_gap_eV": 0.07, "onset_of_direct_absorption_at_10_per_μm_eV": 2.55, "direct_absorption_at_589_nm_per_μm": 3.4, "efficiency_of_an_ideal_solar_cell_0.5_μm_thick_by_direct_absorption_percent": 24.5}, "structure": {"cell": {"a": 7.751, "b": 4.447, "c": 7.818, "beta": 109.15}, "sites": [["Na", "1a", 0, 0, 0], ["Na", "1e", 0.5, 0.5, 0], ["Tb", "1f", 0, 0.5, 0.5], ["Pu", "1g", 0.5, 0, 0.5], ["Te", "2m", 0.2411, 0, 0.7371], ["Te", "2n", 0.2492, 0.5, 0.2614]], "relaxed_in": "r²SCAN+rVV10", "starting_structure": "a calculated one from the Alexandria database"}, "ground_state": {"method": "r²SCAN+rVV10", "program": "our DFT code", "energy_above_hull_meV_per_atom": 0, "magnetic_order_without_4f_moments": "antiferromagnetic"}, "notes_on_the_results": {"notes": ["Every transition is moved up by 0.84 eV, which makes the least direct gap 1.75 eV, as in HSE06. That is also its band gap.", "The transition across r²SCAN+rVV10's least direct gap is forbidden or nearly so: its Kane energy 2|p|²/m is under 0.01 eV. The first transition at that point whose mean Kane energy is 1 eV or more lies 1.57 eV higher.", "Some polarisation reaches 1 per μm at 1.78 eV, and at 2.14 eV all of them do, a spread of 0.36 eV. The first polarisation lies at 17° from a and the last at 15° from c, 38° apart. In between, the strongest absorption falls back to 1.8 per μm, at 1.87 eV.", "Up to 9 eV, the mean ε₂, smoothed by 0.1 eV, has peaks of 7.6 at 4.0 eV and 9.9 at 6.3 eV.", "Light of 589 nm lies above the direct gap, so the index there is the real part of a complex one, which we haven't tested and which can change fast with the wavelength. The mean index rises by 0.2223 from 656 to 486 nm, for an Abbe number of 8.2, which doesn't count, since the crystal absorbs at or near those wavelengths.", "Sunlight (AM1.5G) offers 21.2 mA/cm² above the band gap of 1.75 eV, of which a film 500 nm thick on a mirror, with no reflection at its front, absorbs 18.5. With only the radiative loss of a perfect absorber with that gap, a film's efficiency would be 24.5%.", "In a magnet one shift for all transitions is crude, and those within an ion's own shell, which colour many such crystals, are missing. With Pu, spin–orbit coupling could lower the edge by anything from almost nothing to about 1.2 eV, and no value from this spectrum is corrected for that. If p, d or f levels of Pu and Te form a band edge, spin–orbit coupling mixes them, which can brighten a weak or forbidden transition, though not one that parity forbids, and can shrink the spread between polarisations. The 4f electrons of Tb are held in the core, so every transition from or to them is missing, and the real crystal can absorb light below these onsets. r²SCAN+rVV10 misplaces the f levels of Pu, so the transitions from or to them are unreliable.", "The remaining notes are on the crystal's structure and ground state.", "The ground state's moments on plutonium are the spins alone, without the orbital moments that spin–orbit coupling brings. The real moments on plutonium, and their order, may be quite different, or they may vanish."]}, "run_times": {"this_property": ["Our DFT code, HSE06 single point with band energies (16 atoms, 16 k-points, bands at 5 k-points, spin-polarised): 17 min on 16 vCPUs (Intel Xeon).", "Our DFT code, HSE06 single point with band energies (16 atoms, 16 k-points, bands at 5 k-points, spin-polarised): 14 min on 32 vCPUs (Intel Xeon).", "Our DFT code, PBEsol+U single point, 2 runs (16 atoms, 9 k-points, spin-polarised): 23 to 93 s each on 4 vCPUs (Intel Xeon).", "Our DFT code, PBEsol+U search for the lowest filling of the orbitals (16 atoms, 9 k-points, spin-polarised, light settings): 2.2 min on 4 vCPUs (Intel Xeon).", "Our DFT code, r²SCAN+rVV10 single point with independent-particle optics, 2 runs (16 atoms, 144 k-points, spin-polarised): 4.2 min (1 k-point for the optics, 60 empty bands) and 70 min (123 empty bands, k·p interpolation between the k-points) on 16 vCPUs (Intel Xeon).", "Together these used 32 vCPU-hours."]}}